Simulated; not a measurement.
{"fragment": "CCHCCHC", "formula": "C5H2", "face": "Co(0001)", "about": "Part of a network of reactions for the thermal atomic layer deposition of Co on itself. The slab was cut from the crystal at rev-vdW-DF2's lattice (a = 2.478, c = 4.003 Å), and is 6.0 Å thick, with its lowest 50% of atoms held. It's a magnet in rev-vdW-DF2, with up to 1.7 μB on an atom, and the learned potentials that proposed its structures take no spin. In rev-vdW-DF2's tests of this slab with Cl, CO and an adatom, a finer k-mesh than the energies' moved an energy of adsorption by up to 0.02 eV (1.2%), a wider cell (where the site was the same) by 0.01 eV (0.7%), and more held layers by 0.02 eV (0.9%), where the percentages are of those energies' mean size. r²SCAN+rVV10 makes the clean slab a stronger magnet than rev-vdW-DF2 does (1.80 μB an atom against 1.67), and can stand apart on it: counted from CH₄ and H₂, it puts a C atom 0.67 eV higher, against at most 0.13 on the pure metals without spin.", "method": "Plane-wave PAW DFT. rev-vdW-DF2 made the structures and vibrations, from starts that learned potentials proposed, and r²SCAN+rVV10, optB88-vdW and RPBE are single points on those structures. optB88-vdW is close kin to rev-vdW-DF2, so their agreement shows little, and RPBE has no dispersion, so it binds large fragments too weakly. A star marks what is adsorbed. Each fragment is alone in its cell on a clean face, where a film that grows is crowded and rough. Energies are electronic, with no zero-point energy unless they say so. The slab is Co64, with its lowest 32 atoms held, in a cell of 0.85 nm² by 22.5 Å, with a dipole correction. Its k-mesh is 2×2 shifted for structures and 3×3 shifted for energies, which are extrapolated from a Gaussian smearing of 0.2 eV. Each energy had a search for lower electronic states. rev-vdW-DF2's also tested for a magnet, and the other methods have spin only where it found one. Free molecules and solids were relaxed in rev-vdW-DF2 too, in cells and meshes of their own, and each method has one cutoff for them and the slab. Atoms count as bonded within 1.22 times the sum of their covalent radii plus 0.1 Å, and hollows of different stacking aren't told apart. Wavenumbers are with the slab held still, so by the reduced mass the stretch of a bond to one of its atoms is too low, by up to about half where that atom is much the lighter.", "search": "The learned potential PET-MAD relaxed 112 starts, which were made by docking it at random sites. It then tried 96 changes to the lowest. Another learned potential relaxed 144 more starts. DFT relaxed 2 of the proposed structures.", "known_errors": ["Against 9 binding energies of H, O and small molecules on Ru, Rh and Ir, derived from measurements, the mean absolute error was 0.33 eV (29% of the mean size) in rev-vdW-DF2, 0.49 (43%) in r²SCAN+rVV10, 0.33 (29%) in optB88-vdW and 0.29 (25%) in RPBE. In rev-vdW-DF2, all of them were too strong. RPBE's error is mostly that of NH₃ and two alkanes, which it binds too weakly or not at all. In rev-vdW-DF2, 7 differences between them of over 0.2 eV (0.61 on average) were 25% off, and 100% had the right sign. So rev-vdW-DF2 missed our pass mark (0.2 eV and 25%, with differences under 50% off and 85% right in sign). Trends between faces are barely tested. No measured case had a halogen, a precursor or a large ligand, or was on Mo or a compound.", "A random 75 early fragments were searched again, about three times as hard and from another seed. In rev-vdW-DF2 that found a state over 0.1 eV lower (3% of a mean formation energy) in 6 of them, by at most 0.8 eV. The larger ones among them had had about 50 to 65 starts on PET-MAD, where later ones have 112."], "first_starts_that_became_something_else_on_PET-MAD": {"cyclo[CCCHCCH]*": 4, "CHC(C)CHC*": 3, "CHCCCHC*": 3, "CCHCCC* + H*": 2}, "formation_energy_eV": {"reaction": "5 CH4(g) → CCHCCHC* + 9 H2(g)", "rev-vdW-DF2": 6.14, "r²SCAN+rVV10": 7.6, "optB88-vdW": 6.3, "RPBE": 8.16, "range": "2.02 eV, 29% of their mean size (1.46 eV without RPBE)", "signs": "agree"}, "in_rev-vdW-DF2": {"bonded": "C to 3 Co (×3); C to 1 Co (×2)", "bonds_to_the_slab_Å": {"C1–Co(s)": [1.86, 1.88, 1.91], "C2–Co(s)": [2.09], "C4–Co(s)": [1.94, 2.21, 2.21], "C5–Co(s)": [2.09], "C7–Co(s)": [1.86, 1.88, 1.91]}, "own_bonds_Å": {"C1–C2": 1.42, "C2–H3": 1.1, "C2–C4": 1.45, "C4–C5": 1.45, "C5–H6": 1.1, "C5–C7": 1.42}, "bader_charge_e": -1.36, "bader_charges_e": {"C1": -0.52, "C2": -0.08, "H3": 0.06, "C4": -0.28, "C5": -0.08, "H6": 0.06, "C7": -0.52}, "work_function_eV": {"clean": 5.21, "with_it": 4.82}, "d_band_centre_of_the_bonded_atoms_when_clean_eV": -1.39, "moment_of_the_cell_μB": {"clean": 106.89, "with_it": 102.32}, "largest_move_of_a_slab_atom_Å": 0.13, "wavenumbers_cm-1": "233 242 274 386 397 411 431 492 514 565 592 790 822 1029 1093 1138 1180 1261 1288 2985 2985", "poses_and_their_eV_above_it_on_the_structures_mesh": [["C to 3 Co (×3); C to 1 Co (×2)", 0.0], ["C to 3 Co (×3); C to 1 Co (×2)", 0.16]], "structure_Å": "C1 0.00 0.00 1.21; C2 0.28 1.15 2.01; H3 -0.35 1.44 2.86; C4 1.34 2.01 1.53; C5 1.56 3.36 2.01; H6 0.99 3.76 2.86; C7 2.41 4.17 1.21; Co(s) -0.14 1.46 -0.01; Co(s) 1.21 -0.78 0.03; Co(s) -1.33 -0.76 0.13; Co(s) 2.43 1.38 0.05; Co(s) 1.08 3.56 -0.01; Co(s) 3.69 3.52 0.03; Co(s) 2.41 5.70 0.13"}, "doubts": ["Some of these results are doubtful; see the notes after them."], "notes_on_the_results": {"doubts": ["It changes the cell's moment by -4.6 μB in rev-vdW-DF2, but by -2.6 in r²SCAN+rVV10, so their magnetic states may differ."]}, "run_times": ["a search for a fragment's poses with the learned potential PET-MAD (71 atoms): 684 s on 16 vCPUs (Intel Xeon).", "relaxations with a learned potential, and not DFT (71 atoms): 7 s on one shared H100.", "rev-vdW-DF2 relaxation of a slab, 3 runs (64 to 71 atoms): 82 to 126 s each on 16 vCPUs (AMD EPYC, Intel Xeon).", "rev-vdW-DF2 single point on a slab, with a search for lower electronic states, 3 runs (64 to 71 atoms): 138 to 342 s each on 16 vCPUs (Intel Xeon).", "r²SCAN+rVV10 single point on a slab, with a search for lower electronic states, 2 runs (64 to 71 atoms): 241 to 341 s each on 16 vCPUs (AMD EPYC).", "optB88-vdW single point on a slab, with a search for lower electronic states, 2 runs (64 to 71 atoms): 178 to 277 s each on 16 vCPUs (AMD EPYC, Intel Xeon).", "RPBE single point on a slab, with a search for lower electronic states, 2 runs (64 to 71 atoms): 124 to 184 s each on 16 vCPUs (AMD EPYC, Intel Xeon).", "rev-vdW-DF2 force constants of an adsorbate by finite differences in the DFT code, 2 runs (71 atoms): 1,037 to 1,224 s each on 16 vCPUs (Intel Xeon)."]}